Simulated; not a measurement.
{"formula": "Sc12Co6Pd", "space_group": "Im-3", "property": "magnetic ground state among collinear orders", "method": {"name": "r²SCAN", "program": "dft", "known_error": "On metals of V to Ni other than oxides and halides in our tests, it told rightly whether a magnet has a net moment or is an antiferromagnet in 82 of 96, made strong magnets' net moments 14% too large on average, and gave moments to 13 of 22 that have no magnetic order. Its competing phases and elements may have used any of our builds. Put on one zero, their energies agreed within 0.13 meV per atom in nine of ten, but about one magnetic run in fifty ended in another state."}, "notes": ["The moments are spins alone, and a site's is that within a sphere whose radius is about 0.4 of its atom's shortest bond.", "The polarisation is averaged over about 0.1 eV.", "Moments that are too large can reverse the polarisation's sign, as they do in iron.", "r²SCAN puts the magnetic metals Cr, Fe and Co too low in energy beside many of their compounds, so one that has been made can seem unstable, most of all where that element is among its competing phases.", "In our tests r²SCAN made most magnetic metals' net moments too large, a few by over half. A weak moment can be several times too large, and even a large one may not be real."], "caution": "Some of these results are doubtful; see the notes after them.", "structure": {"cell": {"a": 8.905}, "sites": [["Sc", "24g", 0, 0.1943, 0.2936], ["Co", "12e", 0.1201, 0, 0.5], ["Pd", "2a", 0, 0, 0]], "relaxed_in": "r²SCAN", "starting_structure": "a calculated one from the Alexandria database"}, "values": {"magnetic_order": "ferrimagnetic", "kind_of_order_is_decided_in_this_method": true, "net_moment_μB_per_formula_unit": 0.3, "magnetisation_T": 0.01, "site_moments_μB": {"Sc": 0.15, "Co": -0.73}, "spin_polarisation_at_fermi_level_percent": 47, "list_of_orders": [{"order": "parallel spins on Co", "energy_meV_per_magnetic_atom": 0}, {"order": "spins opposed in 1/3 of the Co–Co pairs at 3.55 Å", "energy_meV_per_magnetic_atom": 12.7}, {"order": "spins opposed in all of the Co–Co pairs at 3.55 Å (0.4 μB on Co)", "energy_meV_per_magnetic_atom": 17.0}, {"order": "no moments", "energy_meV_per_magnetic_atom": 21}]}, "ground_state": {"method": "r²SCAN", "program": "dft", "energy_above_hull_meV_per_atom": 86}, "notes_on_the_results": {"notes": ["By their coarse meshes of k-points, the list's energies can be several meV off.", "The sites' moments are largely cancelled by an opposed spin that is spread over the other atoms and between them.", "This is the lowest state found from seven collinear starts. The list's distances and energies, per Co, are from rougher runs with fewer k-points, on the structure relaxed from parallel spins. With the two compared states relaxed and with the full k-points, the best other state whose large spins aren't parallel lies 8.1 meV per Co higher.", "It isn't a half-metal: the majority spin has a gap of 0.08 eV, but the Fermi level lies 0.26 eV below it."]}}